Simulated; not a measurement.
{"formula": "CdZnO2", "space_group": "Pmn2_1", "property": "second-order optical susceptibility", "method": {"name": "r²SCAN perturbation theory to third order, for the electrons at low frequency with the ions held", "program": "The DFT code, with our own scripts for the figures over directions", "known_error": "The error of these figures isn't known, since our tests against measurement counted no such run."}, "notes": ["The response has local fields but no excitons, and keeps r²SCAN's own gap, which is about 0.4 eV on its k-mesh, though a mesh can miss the band edges.", "A direction in square brackets is a lattice vector's.", "r²SCAN can make the gap of an oxide of Zn far too narrow and the electrons' response too large, as in our tests it made ZnO's d₃₃ three times what Zu et al. (arXiv:2304.14532) measured.", "The remaining notes are on the crystal's structure and ground state.", "The gap of an oxide of Zn, Cd, In or tetravalent Sn in r²SCAN is often half the real one."], "caution": "Some of these results are doubtful; see the notes after them.", "values": {"powder_d_pm_per_V": null, "largest_d_with_pump_and_harmonic_polarised_alike_pm_per_V": null}, "structure": {"cell": {"a": 3.366, "b": 6.925, "c": 4.734}, "sites": [["Cd", "2a", 0, 0.1399, 0], ["Zn", "2a", 0, 0.6143, 0.0076], ["O", "2a", 0, 0.3991, 0.7321], ["O", "2a", 0, 0.8571, 0.7968]], "relaxed_in": "r²SCAN", "starting_structure": "a calculated one from the Alexandria database"}, "ground_state": {"method": "r²SCAN", "program": "dft", "energy_above_hull_meV_per_atom": 66, "magnetic_order": "none"}, "notes_on_the_results": {"notes": ["This run failed a check, so its figures are only in these notes, as calculated, and aren't given as values. In r²SCAN the least direct gap is only 0.38 eV, under our limit of 0.7 eV, below which a response of third order depends strongly on the gap, and may not be converged.", "d = χ⁽²⁾/2 in pm/V, with x, y and z along a, b and c: d₃₁ = −139, d₃₂ = +103, d₃₃ = −20.4, and symmetry gives the rest.", "Kurtz and Perry's root mean square over orientations, as for a powder, is 104 pm/V. With the pump and its harmonic polarised alike, d reaches 164 pm/V, along [201].", "The electrons' refractive index at low frequency is 2.465 for light polarised along a, 2.559 along b and 2.535 along c. Miller's ratio, the powder's d over the cube of the mean susceptibility of 5.35, is 0.681 pm/V. The run bounds its own numerical error at 0.26 pm/V in an entry of d.", "The remaining notes are on the crystal's structure and ground state.", "Another structure of this formula, one from Alexandria in space group Pna2_1, lies 25 meV per atom below the crystal."]}, "run_times": {"this_property": ["r²SCAN DFPT Raman tensors and χ⁽²⁾ with their ground state (8 atoms, 140 k-points, 1,408-point k-mesh for the density and further k-points of its own for the field's response): 8.1 min on 16 vCPUs (Intel Xeon)."]}}